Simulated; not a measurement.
{"formula": "ZnV3O8", "space_group": "Cm", "property": "effective masses", "method": {"name": "r²SCAN+U without spin–orbit coupling or phonons, as the bare bands' conductivity masses, averaged over each edge's carriers at 300 K", "program": "The DFT code and BoltzTraP2 26.3.1"}, "notes": ["A carrier's mass is the harmonic mean over directions.", "The distance to the next band is the least at one k-point, among the states within 0.1 eV of the edge.", "A density-of-states mass is that of one band with both spins which would hold as many carriers.", "The moments are held in their order, which a real crystal may have lost at 300 K. Another order, even of nearly the same energy, can halve or double a heavy mass.", "Values are capped at 50 mₑ. A heavier mass is only rough, and the interpolation's noise can make it far too light.", "These masses can depend strongly on the U, and with the same U two codes differed by a quarter in one of our tests. Real carriers in such a crystal may hop as small polarons, which are left out.", "Coordinates of k are in the reciprocal axes of the conventional cell.", "The remaining notes are on the crystal's structure and ground state.", "r²SCAN+U can choose the wrong magnetic order, or give one to a crystal that really has none.", "A U can give moments to a compound with one d electron that really has none, as it does the metal SrVO₃, and VO₂, whose ions really pair."], "caution": "Some of these results are doubtful; see the notes after them.", "structure": {"cell": {"a": 12.074, "b": 3.658, "c": 6.478, "beta": 106.25}, "sites": [["Zn", "2a", 0, 0, 0], ["V", "2a", 0.101, 0, 0.5708], ["V", "2a", 0.2969, 0, 0.0177], ["V", "2a", 0.4005, 0, 0.5886], ["O", "2a", 0.0706, 0, 0.312], ["O", "2a", 0.1527, 0, 0.9408], ["O", "2a", 0.2511, 0, 0.6509], ["O", "2a", 0.339, 0, 0.3082], ["O", "2a", 0.4421, 0, 0.922], ["O", "2a", 0.566, 0, 0.6085], ["O", "2a", 0.8179, 0, 0.0102], ["O", "2a", 0.9429, 0, 0.6265]], "relaxed_in": "r²SCAN+U (U = 1 eV on V)", "starting_structure": "a calculated one from the Alexandria database"}, "values": {"electron_mass_mₑ": 4.6, "electron_masses_by_direction_mₑ": {"along b": 2.4, "at 8° from a": 5.3, "at 8° from the normal to the ab plane": 29}, "electron_density_of_states_mass_mₑ": 4.7, "effective_density_of_conduction_states_at_300_K_per_cm3": 2.5e+20, "conduction_bottom_at": "zone-boundary point k = (1, 0, 0)", "distance_to_the_next_conduction_band_of_its_spin_eV": 0.43, "distance_to_the_conduction_bottom_of_the_other_spin_eV": 0.19, "hole_mass_mₑ": 5.6, "hole_masses_by_direction_mₑ": {"along b": 2.3, "along a": 10, "normal to the ab plane": "over 50"}, "hole_density_of_states_mass_mₑ": 7.2, "effective_density_of_valence_states_at_300_K_per_cm3": 4.8e+20, "valence_top_at": "near k = (0, 0.45, 0)", "distance_to_the_next_valence_band_of_its_spin_eV": 0.56, "distance_to_the_valence_top_of_the_other_spin_eV": 0.62}, "ground_state": {"method": "r²SCAN+U", "program": "dft", "energy_above_hull_meV_per_atom": 62, "magnetic_order": "ferromagnetic", "kind_of_order_is_decided_in_this_method": false}, "notes_on_the_results": {"notes": ["Holes, whose edge lies at a point near k = (0, 0.45, 0): 2.34 mₑ along b, 10.4 along a and 110 normal to the ab plane, with a harmonic mean of 5.64. Their density-of-states mass, that of one band with both spins which would hold as many carriers as all their valleys do, is 7.16 mₑ. At the edge's own wavevector, the next band of its spin lies 0.67 eV lower. Among the states within 0.1 eV of the edge, that vertical distance falls to about 0.56 eV. The other spin's edge lies about 0.62 eV lower.", "The gap of these bands, 0.50 eV, is well under HSE06's, 1.69, but HSE06 can overstate the gaps of such compounds, so either may be the nearer.", "The real crystal may be a metal, without these band edges.", "The remaining notes are on the crystal's structure and ground state.", "The crystal lies 62 meV per atom above another structure of this formula, a measured one (COD 1525827) in space group Iba2.", "The magnetic order is undecided, since the lowest states are too close to rank with confidence."], "on_the_method": {"known_error": "We have no test on magnets or on bands as narrow as its electrons' and holes', whose masses depend strongly on the functional and the U, and whose real carriers often hop as small polarons."}}, "run_times": {"this_property": ["r²SCAN+U single point with band energies, 5 runs (12 atoms, 288 k-points, spin-polarised): from 15 s (bands at 1 k-point) to 37 s (bands at 320 k-points) on 16 vCPUs (AMD EPYC), summing to 2.2 min.", "BoltzTraP2, band interpolation and Boltzmann transport (12 atoms, 4 bands, 377 irreducible k-points): 3 s on 4 vCPUs (AMD EPYC).", "Together these used 36 vCPU-minutes."]}}